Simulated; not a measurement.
{"formula": "PbPa2F11", "space_group": "Ibam", "property": "magnetic ground state among collinear orders", "method": {"name": "r²SCAN", "program": "dft", "known_error": "On compounds of Ce, Yb and the actinides in our tests, it told rightly whether a magnet has a net moment or is an antiferromagnet in 29 of 41, and gave moments to 30 of 43 that have no magnetic order. Its competing phases and elements may have used any of our builds. Put on one zero, their energies agreed within 0.13 meV per atom in nine of ten, but about one magnetic run in fifty ended in another state."}, "notes": ["The moments are spins alone, and a site's is that within a sphere whose radius is about 0.4 of its atom's shortest bond.", "The values with spin–orbit coupling rest on a further run, with no atom moved and the spins started along c. All the others leave it out.", "The polarisation is averaged over about 0.1 eV.", "Few compounds of Pa have been made, so a missing competing phase is likelier than usual.", "A partly filled 5f shell has several states in r²SCAN, and a calculation can end in one that is up to 0.1 eV per atom above the lowest, with another gap and another ranking of the magnetic orders.", "The moments on protactinium are the spins alone, without the orbital moment, which opposes the spin and is usually as large or larger. The real moments on protactinium, and their order, may be quite different, or they may vanish.", "r²SCAN can give a metal moments that are too large, or that the real one lacks, and can choose the wrong order."], "caution": "Some of these results are doubtful; see the notes after them.", "values": {"magnetic_order": "ferromagnetic", "kind_of_order_is_decided_in_this_method": false, "net_moment_μB_per_formula_unit": 1.0, "magnetisation_T": 0.044, "site_moments_μB": {"Pa": 0.4}, "spin_polarisation_at_fermi_level_percent": 100, "whole_band_gap_of_the_insulating_spin_eV": 4.55, "with_spin_orbit": {"sizes_of_spin_moments_μB": {"Pa": 0.34}, "net_spin_moment_μB_per_formula_unit": 0.85}, "without_it_on_the_same_k_points": {"sizes_of_spin_moments_μB": {"Pa": 0.4}, "net_spin_moment_μB_per_formula_unit": 1.0}, "list_of_orders": [{"order": "spins opposed in none of the Pa–Pa pairs at 4.52 Å, none at 4.60 Å and all at 6.24 Å", "energy_meV_per_magnetic_atom": 0.0}, {"order": "parallel spins", "energy_meV_per_magnetic_atom": 0}, {"order": "spins opposed in all of the Pa–Pa pairs at 4.52 Å, none at 4.60 Å and none at 6.24 Å", "energy_meV_per_magnetic_atom": 1.4}, {"order": "spins opposed in all of the Pa–Pa pairs at 4.52 Å, none at 4.60 Å and all at 6.24 Å", "energy_meV_per_magnetic_atom": 1.4}, {"order": "spins opposed in all of the Pa–Pa pairs at 4.52 Å, all at 4.60 Å and all at 6.24 Å", "energy_meV_per_magnetic_atom": 19.6}]}, "structure": {"cell": {"a": 8.542, "b": 10.661, "c": 11.596}, "sites": [["Pb", "4a", 0, 0, 0.25], ["Pa", "8j", 0.1457, 0.3189, 0], ["F", "4d", 0.5, 0, 0], ["F", "8j", 0.1297, 0.7157, 0], ["F", "16k", 0.0962, 0.1877, 0.1354], ["F", "16k", 0.2346, 0.0749, 0.3702]], "relaxed_in": "r²SCAN", "starting_structure": "a calculated one from the Alexandria database"}, "ground_state": {"method": "r²SCAN", "program": "dft", "energy_above_hull_meV_per_atom": 25}, "notes_on_the_results": {"notes": ["By their coarse meshes of k-points, the list's energies can be several meV off.", "The magnetic order is undecided, since the lowest states are too close to rank with confidence. One of them has opposed spins and no net moment, and the values are for another. The pairs that F bridges at over 140° are Pa–F–Pa at 4.52 Å (159°) and 4.60 Å (180°).", "This is the lowest state found from 11 collinear starts. The list's distances and energies, per Pa, are from rougher runs with fewer k-points, on the structure relaxed from parallel spins. With the full k-points, and relaxed only where that promised a gain, the best other state lies within 0.1 meV per Pa of it. The list leaves out further states, from +9.4 up.", "The ground state's Fermi level lies less than 0.1 eV above a gap of about 3.5 eV, with 2 electrons between them for every 28 atoms, and less than 0.1 eV below a gap of about 0.7 eV, with 2 holes between them for every 28 atoms. It is a half-metal, with its gap in the minority spin. r²SCAN puts the filled 5f levels of protactinium too high and the empty ones too low, which can close a gap, and then makes its magnetic order and spin polarisation unreliable. Such salts are usually insulators, so the real crystal may well have a gap."]}}